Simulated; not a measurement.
{"series": "B on In's site in ordered InGaZnO4, at each charge, as a scatterer of heat", "what_changes": "the charge", "about": "These values are gathered from the members' own records, and the series may have further members that aren't given here. A pair of members is compared in the methods that have both. The methods disagree on it if two put it in opposite orders, each by more than any stated margin, and it's otherwise too close to tell if one is within that margin. Signs are counted likewise. A percentage is null where the mean size is within the margin. Agreement between methods doesn't show that they're right.", "quantities": [{"quantity": "the thermal resistivity that 1e20 defects per cm³ add at 300 K, in m K/kW", "methods_and_checks": ["Each value is from VASP's force constants in that method, our T-matrix for one defect, and phono3py's Boltzmann equation, with our own sum over the three lowest branches. HSE06 and PBEsol take part of their force constants from r²SCAN, so the three aren't independent. Scattering by free carriers is left out, and for dopants that give them the measured added resistivity is typically four times r²SCAN's. For other impurities r²SCAN's is typically off by a factor of 1.6, either way. Both missed our pass mark of 1.5. Defects nearly always lower the conductivity, so the tally of signs says little here."], "members": [{"member": "a charge of +3", "note": "In r²SCAN the guest has moved 0.8 Å off the site of the In that it replaces, so it isn't a plain substitution.", "r²SCAN": 24.5, "HSE06": 21.6, "PBEsol": 25.8}, {"member": "a charge of 0", "note": "In r²SCAN the guest has moved 1.0 Å off the site of the In that it replaces, so it isn't a plain substitution, and is more like an interstitial beside a vacancy.", "r²SCAN": 16.8, "HSE06": 19.0, "PBEsol": 18.6}], "agreement": {"all methods": {"on_each_member's_sign": {"agree": 2, "disagree": 0}, "on_each_pair's_order": {"agree": 1, "disagree": 0}}, "HSE06 against r²SCAN": {"on_each_member's_sign": {"agree": 2, "disagree": 0}, "on_each_pair's_order": {"agree": 1, "disagree": 0}, "mean_difference": -0.35, "mean_absolute_difference_as_percent_of_the_mean_size": 12.3, "mean_absolute_difference_in_changes_between_members_as_percent_of_their_mean_size": 66.2}, "PBEsol against r²SCAN": {"on_each_member's_sign": {"agree": 2, "disagree": 0}, "on_each_pair's_order": {"agree": 1, "disagree": 0}, "mean_difference": 1.55, "mean_absolute_difference_as_percent_of_the_mean_size": 7.5, "mean_absolute_difference_in_changes_between_members_as_percent_of_their_mean_size": 6.5}}}, {"quantity": "the fall in the conductivity, as a mean over directions, at 300 K with 1e20 defects per cm³, in per cent", "methods_and_checks": ["Each value is from VASP's force constants in that method, our T-matrix for one defect, and phono3py's Boltzmann equation, with our own sum over the three lowest branches. HSE06 and PBEsol take part of their force constants from r²SCAN, so the three aren't independent. Scattering by free carriers is left out, and for dopants that give them the measured added resistivity is typically four times r²SCAN's. For other impurities r²SCAN's is typically off by a factor of 1.6, either way. Both missed our pass mark of 1.5. Defects nearly always lower the conductivity, so the tally of signs says little here."], "members": [{"member": "a charge of +3", "note": "In r²SCAN the guest has moved 0.8 Å off the site of the In that it replaces, so it isn't a plain substitution.", "r²SCAN": 37.6, "HSE06": 35.5, "PBEsol": 37.6}, {"member": "a charge of 0", "note": "In r²SCAN the guest has moved 1.0 Å off the site of the In that it replaces, so it isn't a plain substitution, and is more like an interstitial beside a vacancy.", "r²SCAN": 29.2, "HSE06": 32.6, "PBEsol": 30.3}], "agreement": {"margin": 1.0, "all methods": {"on_each_member's_sign": {"agree": 2, "disagree": 0}, "on_each_pair's_order": {"agree": 1, "disagree": 0}}, "HSE06 against r²SCAN": {"on_each_member's_sign": {"agree": 2, "disagree": 0}, "on_each_pair's_order": {"agree": 1, "disagree": 0}, "mean_difference": 0.65, "mean_absolute_difference_as_percent_of_the_mean_size": 8.2, "mean_absolute_difference_in_changes_between_members_as_percent_of_their_mean_size": 65.5}, "PBEsol against r²SCAN": {"on_each_member's_sign": {"agree": 2, "disagree": 0}, "on_each_pair's_order": {"agree": 1, "disagree": 0}, "mean_difference": 0.55, "mean_absolute_difference_as_percent_of_the_mean_size": 1.6, "mean_absolute_difference_in_changes_between_members_as_percent_of_their_mean_size": 13.1}}}, {"quantity": "the guest's mean stiffness against being moved alone, as a change in per cent from that of the atom that it replaces", "methods_and_checks": ["Each value is from VASP's force constants in that method, our T-matrix for one defect, and phono3py's Boltzmann equation, with our own sum over the three lowest branches. HSE06 and PBEsol take part of their force constants from r²SCAN, so the three aren't independent. Scattering by free carriers is left out, and for dopants that give them the measured added resistivity is typically four times r²SCAN's. For other impurities r²SCAN's is typically off by a factor of 1.6, either way. Both missed our pass mark of 1.5."], "members": [{"member": "a charge of +3", "note": "In r²SCAN the guest has moved 0.8 Å off the site of the In that it replaces, so it isn't a plain substitution.", "r²SCAN": 50.0, "HSE06": 60.0, "PBEsol": 58.0}, {"member": "a charge of 0", "note": "In r²SCAN the guest has moved 1.0 Å off the site of the In that it replaces, so it isn't a plain substitution, and is more like an interstitial beside a vacancy.", "r²SCAN": 78.0, "HSE06": 88.0, "PBEsol": 81.0}], "agreement": {"margin": 2.0, "all methods": {"on_each_member's_sign": {"agree": 2, "disagree": 0}, "on_each_pair's_order": {"agree": 1, "disagree": 0}}, "HSE06 against r²SCAN": {"on_each_member's_sign": {"agree": 2, "disagree": 0}, "on_each_pair's_order": {"agree": 1, "disagree": 0}, "mean_difference": 10.0, "mean_absolute_difference_as_percent_of_the_mean_size": 15.6, "mean_absolute_difference_in_changes_between_members_as_percent_of_their_mean_size": 0.0}, "PBEsol against r²SCAN": {"on_each_member's_sign": {"agree": 2, "disagree": 0}, "on_each_pair's_order": {"agree": 1, "disagree": 0}, "mean_difference": 5.5, "mean_absolute_difference_as_percent_of_the_mean_size": 8.6, "mean_absolute_difference_in_changes_between_members_as_percent_of_their_mean_size": 17.9}}}]}